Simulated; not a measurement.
{"formula": "BiSiTe3", "space_group": "P-31m", "property": "vacancy", "of": {"defect": "Bi vacancy", "charge": 0}, "method": {"name": "r²SCAN+rVV10 supercell, relaxed in a fixed cell", "program": "dft", "known_error": "In 25 pure metals the vacancy's energy was 0.3 eV from the measured one on average and up to 1.1 eV off, and five vacancies other than O's in compounds with a gap were 0.2 to 1.1 eV too low; no alloy or metallic compound was checked, and of magnetic compounds only two oxides, whose O vacancies were 0.3 and 0.9 eV too high."}, "notes": ["It is in a supercell of 60 atoms that repeats every 12.6 Å.", "In the compound the chemical potential of Bi is at most its element's, and wherever it is lower, the vacancy costs less by as much.", "This functional tends to spread holes that may really be localised, with a distortion and a deep level, and no starting structure was made to localise a single one.", "Only the neutral defect was calculated, though in a crystal with a gap a charged one may cost less.", "The values leave out spin–orbit coupling.", "The remaining notes are on the crystal's structure and ground state.", "The ground state's two gaps alone don't show whether spin–orbit coupling has inverted the bands.", "Without spin–orbit coupling, the gap in r²SCAN+rVV10 of a compound of Pb, Bi or Po can be far wider than the real one, as it is in PbTe and Bi₂Te₃.", "With spin–orbit coupling a gap in r²SCAN+rVV10 is usually too narrow, unless the bands are inverted, so it needn't be nearer the real one than the gap without."], "caution": "Some of these results are doubtful; see the notes after them.", "values": {"formation_energy_with_its_atom_put_in_its_element_eV": 2.34, "the_same_with_no_atom_moved_eV": 2.83, "element_as": "rhombohedral Bi (space group R-3m)", "change_of_net_moment_muB": 1.2}, "structure": {"cell": {"a": 7.294, "c": 7.306}, "sites": [["Bi", "2c", "1/3", "2/3", 0], ["Si", "2e", 0, 0, 0.1584], ["Te", "6k", 0.3265, 0, 0.2725]], "relaxed_in": "r²SCAN+rVV10", "starting_structure": "a calculated one, made by putting other elements into a structure from the Materials Project or the Crystallography Open Database and relaxing it with the learned potential PET-OMat"}, "ground_state": {"method": "r²SCAN+rVV10", "program": "dft", "energy_above_hull_meV_per_atom": 0, "magnetic_order": "none"}, "notes_on_the_results": {"notes": ["Relaxing moves the nearest atoms: 6 Te by 0.12 Å inwards.", "The crystal's gap in r²SCAN+rVV10 is 0.95 eV, and the vacancy leaves 3.0 holes in the valence band or near it. Electrons or holes crowd the band of so small a cell, and an estimate of that, 0.46 eV, has been taken off the energy. Even so, the vacancy's energy can lie 0.5 eV from a lone one's.", "A learned potential (PET-OMat) gave DFT its first guess. It also pushed the atoms around this vacancy to look for other minima, and the lowest that it reached in that way led DFT to a higher form. Four further starting structures for DFT had a new bond between two of the vacancy's anions, or one anion moved into the empty site. Those gave no clearly lower form. Also relaxed: the same site from a pushed guess, 0.07 eV higher, but 0.29 eV lower without our estimates for crowded bands (its largest move is Te's 0.96 Å and its shortest new contact is Te–Te at 2.79 Å); the same site from a starting structure with an anion in the empty site, 0.59 eV higher (its largest move is Te's 2.88 Å and its shortest new contact is Te–Te at 3.03 Å)."]}, "run_times": {"this_property": ["The learned potential PET-OMat, relaxations of a supercell with a vacancy (59 atoms, 1 defect position): 28 s on 16 vCPUs (Intel Xeon).", "r²SCAN+rVV10 relaxation in a fixed cell, 10 runs (9 k-points): from 42 s (60 atoms, 6 steps) to 2.3 min (59 atoms, spin-polarised, 4 steps) on 16 vCPUs (AMD EPYC), summing to 14 min.", "r²SCAN+rVV10 single point, 16 runs (59 atoms, 9 k-points): from 24 s to 2.4 min (spin-polarised) on 16 vCPUs (AMD EPYC), summing to 18 min.", "r²SCAN+rVV10 single point (10 atoms, 54 k-points): 14 s on 4 vCPUs (AMD EPYC 9R45).", "Together these used 8.6 vCPU-hours.", "Its runs, timed or not, include those on the perfect crystal, but not any shared ones behind its element's energy."]}}